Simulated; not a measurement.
{"formula": "MnFe4Si3", "space_group": "Amm2", "property": "band gap", "method": {"name": "HSE06, without phonons or spin–orbit coupling", "program": "dft", "known_error": "In our tests HSE06 closed several narrow gaps, of up to 0.3 eV, and an optical one of 0.75 eV. A zero can also be false where the real crystal has a lower symmetry."}, "notes": ["The remaining notes are on the crystal's structure and ground state.", "r²SCAN puts the magnetic metals Cr, Fe and Co too low in energy beside many of their compounds, so one that has been made can seem unstable, most of all where that element is among its competing phases.", "r²SCAN can give a metal moments that are too large, or that the real one lacks, and can choose the wrong order."], "caution": "The crystal's structure or ground state is in some doubt; see the notes after the results.", "values": {"band_gap_eV": 0.0}, "structure": {"cell": {"a": 4.657, "b": 11.615, "c": 6.865}, "sites": [["Mn", "4d", 0, 0.1154, 0], ["Fe", "2a", 0, 0, 0.3624], ["Fe", "2b", 0.5, 0, 0.8618], ["Fe", "4e", 0.5, 0.1156, 0.2343], ["Fe", "8f", 0.2491, 0.17, 0.6163], ["Si", "2a", 0, 0, 0.7073], ["Si", "2b", 0.5, 0, 0.5133], ["Si", "4d", 0, 0.198, 0.3204], ["Si", "4e", 0.5, 0.1977, 0.9156]], "relaxed_in": "r²SCAN", "starting_structure": "a calculated one from the Materials Project"}, "ground_state": {"method": "r²SCAN", "program": "dft", "energy_above_hull_meV_per_atom": 12, "band_gap_eV": 0.0, "magnetic_order": "ferromagnetic", "kind_of_order_is_decided_in_this_method": false}, "notes_on_the_results": {"notes": ["Neither spin has a gap at the Fermi level in HSE06.", "The remaining notes are on the crystal's structure and ground state.", "The magnetic order is undecided, since the lowest states are too close to rank with confidence."]}, "run_times": {"this_property": ["HSE06 single point with band energies (16 atoms, 90 k-points, bands at 8 k-points, spin-polarised): 6.3 min on 16 vCPUs (AMD EPYC).", "HSE06 single point (16 atoms, 90 k-points, spin-polarised): 7.4 min on 16 vCPUs (AMD EPYC).", "Together these used 3.7 vCPU-hours."]}}